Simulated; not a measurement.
{"formula": "TiW", "space_group": "Pmmn", "property": "relaxed structure and formation energy", "method": {"name": "r²SCAN", "program": "our DFT code", "known_error": "On alloys and other crystals with few anions or none in our tests, it missed measured formation enthalpies by 0.05 eV per atom and volumes by 1.5% on average. Its competing phases and elements may have used one too. Put on one zero, their energies agreed within 0.13 meV per atom in nine of ten, but about one magnetic run in fifty ended in another state."}, "notes": ["A learned potential took the relaxation's first steps, and DFT finished it. No distortion of lower symmetry was looked for, except any that an order of spins or orbitals brings, so the crystal may be unstable against one.", "The values with spin–orbit coupling rest on a further run, with no atom moved. All the others leave it out. In our tests on six compounds, our DFT code and VASP differed by 0.01 eV per atom on average in the coupling's effect on the formation energy.", "The hull is built from a list of measured and predicted phases of these elements, in the same method. Most of those were relaxed by a learned potential and then loosely by DFT, which in a few left the potential's cell as it was.", "In our tests the cohesive energies of 22 transition metals missed by 0.4 eV per atom on average, and a compound carries its elements' errors in proportion.", "The states at the Fermi level are averaged over about 0.1 eV.", "A label such as Ti1 counts that element's sites, in the structure's order.", "The formation energy is relative to ω-Ti (lower in r²SCAN than its usual form) and bcc W."], "structure": {"origin_choice": 2, "cell": {"a": 3.167, "b": 4.487, "c": 9.157}, "sites": [["Ti", "2a", 0.25, 0.25, 0.0235], ["Ti", "2b", 0.25, 0.75, 0.2525], ["W", "2a", 0.25, 0.25, 0.4944], ["W", "2b", 0.25, 0.75, 0.7412]], "relaxed_in": "r²SCAN", "before_relaxation": {"source": "a calculated one from the Open Quantum Materials Database", "space_group": "Pmmn", "origin_choice": 2, "cell": {"a": 3.173, "b": 4.485, "c": 9.154}, "sites": [["Ti", "2a", 0.25, 0.25, 0.021], ["Ti", "2b", 0.25, 0.75, 0.2516], ["W", "2a", 0.25, 0.25, 0.495], ["W", "2b", 0.25, 0.75, 0.7438]]}}, "values": {"formation_energy_eV_per_atom": -0.001, "energy_above_hull_meV_per_atom": 52, "cohesive_energy_eV_per_atom": 6.33, "band_gap_eV": 0.0, "states_at_fermi_level_per_eV_per_atom": 0.98, "unenhanced_sommerfeld_coefficient_mJ_per_K2_per_mol_of_atoms": 2.31, "density_g_per_cm3": 11.83, "volume_Å3_per_atom": 16.26, "magnetic_order": "none", "formation_energy_with_spin_orbit_eV_per_atom": 0.011, "band_gap_with_spin_orbit_eV": 0.0, "states_at_fermi_level_with_spin_orbit_per_eV_per_atom": 1.0, "dimensions_of_bonding": 3, "is_polar": false, "nearest_neighbours_Å": {"Ti–W": 2.67, "W–W": 2.68}, "neighbours": {"Ti1": "4 W (2 at 2.67 and 2 at 3.42 Å) and 10 Ti at 2.78 to 3.17 Å", "Ti2": "8 W (4 at 2.75, 2 at 2.81 and 2 at 3.15 Å) and 6 Ti (2 at 2.98, 2 at 3.07 and 2 at 3.17 Å)", "W1": "10 W (6 at 2.68 to 2.75 and 4 at 3.17 to 3.18 Å) and 4 Ti (2 at 2.81 and 2 at 3.15 Å)", "W2": "8 Ti (2 at 2.67, 4 at 2.75 and 2 at 3.42 Å) and 6 W (2 at 2.68, 2 at 3.17 and 2 at 3.18 Å)"}, "lowest_mixture_of_other_formulas": [{"formula": "TiW4", "space_group": "R-3m", "share_of_atoms": 0.625, "formation_energy_eV_per_atom": -0.085, "structure_is_from": "our own calculations"}, {"formula": "Ti", "share_of_atoms": 0.375}], "energy_above_that_mixture_meV_per_atom": 52}, "notes_on_the_results": {"notes": ["Another structure of this formula, one from OQMD in space group Cmmm, lies 7 meV per atom below the crystal. That structure has a formation energy of −0.008 eV per atom and 16.0 Å³ per atom, and is listed with 10 atoms in its primitive cell. On its own mesh of k-points, that structure's gap is zero in r²SCAN.", "No lower state came from starting with parallel or opposed spins."]}, "run_times": {"relaxation_and_ground_state": ["The learned potential PET-MAD, first guess at the structure, which DFT may not use (8 atoms): 14 s on 4 vCPUs (Intel Xeon).", "Our DFT code, r²SCAN single point, 18 runs (8 atoms): from 9 s (252 k-points, light settings) to 25 s (252 k-points, spin-polarised, light settings) on 4 vCPUs (AMD EPYC), summing to 5.2 min.", "Our DFT code, r²SCAN single point, 4 runs (16 atoms, spin-polarised, light settings): from 12 s (120 k-points) to 17 s (144 k-points) on 16 vCPUs (AMD EPYC), summing to 59 s.", "Our DFT code, r²SCAN relaxation (8 atoms, 288 k-points, 8 steps): 10 s on 16 vCPUs (AMD EPYC).", "Our DFT code, r²SCAN single point with band energies (8 atoms, 324 k-points, bands at 294 k-points): 9 s on 16 vCPUs (AMD EPYC).", "Our DFT code, r²SCAN single point with density of states (8 atoms, 180 k-points, 1,440-point k-mesh for the density of states): 5 s on 16 vCPUs (AMD EPYC).", "Our DFT code, r²SCAN+SOC single point with density of states (8 atoms, 180 k-points, 1,440-point k-mesh for the density of states): 16 s on 16 vCPUs (AMD EPYC).", "Together these used 48 vCPU-minutes."]}}